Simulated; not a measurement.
{"formula": "RhS2", "space_group": "Pnma", "property": "relaxed structure and formation energy", "method": {"name": "r²SCAN", "program": "dft", "known_error": "On compounds other than oxides and halides in our tests, it missed measured formation enthalpies by 0.06 eV per atom and volumes by 1.6% on average. Its competing phases and elements may have used any of our builds. Put on one zero, their energies agreed within 0.13 meV per atom in nine of ten, but about one magnetic run in fifty ended in another state."}, "notes": ["A learned potential took the relaxation's first steps, and DFT finished it. No distortion of lower symmetry was looked for, except any that an order of spins or orbitals brings, so the crystal may be unstable against one.", "The hull is built from a list of measured and predicted phases of these elements, in the same method. Most of those were relaxed by a learned potential and then loosely by DFT, which in a few left the potential's cell as it was.", "In our tests the cohesive energies of 22 transition metals missed by 0.4 eV per atom on average, and a compound carries its elements' errors in proportion.", "A label such as Rh1 counts that element's sites, in the structure's order.", "The formation energy is relative to fcc Rh and orthorhombic S₈."], "caution": "Some of these results are doubtful; see the notes after them.", "structure": {"cell": {"a": 19.954, "b": 3.541, "c": 5.671}, "sites": [["Rh", "4c", 0.0761, 0.25, 0.0773], ["Rh", "4c", 0.304, 0.25, 0.0504], ["S", "4c", 0.1227, 0.25, 0.4541], ["S", "4c", 0.2668, 0.25, 0.6665], ["S", "4c", 0.3559, 0.25, 0.4377], ["S", "4c", 0.4927, 0.25, 0.7232]], "relaxed_in": "r²SCAN", "before_relaxation": {"source": "a guess, made by putting other elements into another crystal's structure, and relaxing or resizing it with learned potentials", "space_group": "Pnma", "cell": {"a": 19.854, "b": 3.588, "c": 5.647}, "sites": [["Rh", "4c", 0.0756, 0.25, 0.0887], ["Rh", "4c", 0.3049, 0.25, 0.0605], ["S", "4c", 0.1231, 0.25, 0.4652], ["S", "4c", 0.2658, 0.25, 0.6761], ["S", "4c", 0.3556, 0.25, 0.4525], ["S", "4c", 0.494, 0.25, 0.7196]]}}, "values": {"formation_energy_eV_per_atom": -0.568, "energy_above_hull_meV_per_atom": 0, "cohesive_energy_eV_per_atom": 4.35, "band_gap_eV": 0.41, "gap_is_direct": false, "least_direct_gap_eV": 0.74, "density_g_per_cm3": 5.54, "volume_Å3_per_atom": 16.7, "magnetic_order": "none", "dimensions_of_bonding": 3, "is_polar": false, "nearest_neighbours_Å": {"S–S": 2.2, "Rh–S": 2.3}, "neighbours": {"Rh1": "6 S at 2.33 to 2.39 Å [RhS₆ octahedron, angles 81 to 99°]", "Rh2": "6 S (1 at 2.30, 4 at 2.36 and 1 at 2.43 Å) [RhS₆ octahedron, angles 83 to 97°]", "S1": "3 Rh (1 at 2.33 and 2 at 2.36 Å)", "S2": "1 S at 2.20 Å and 3 Rh (1 at 2.30 and 2 at 2.36 Å)", "S3": "1 S at 2.20 Å and 3 Rh (2 at 2.37 and 1 at 2.43 Å)", "S4": "3 Rh (1 at 2.38 and 2 at 2.39 Å)"}, "shortest_distances_of_other_pairs_Å": {"Rh–Rh": 3.54}, "lowest_mixture_of_other_formulas": [{"formula": "Rh3S8", "space_group": "P2_1/c", "share_of_atoms": 0.524, "formation_energy_eV_per_atom": -0.496, "structure_is_by_analogy": true}, {"formula": "Rh2S3", "space_group": "Pbcn", "share_of_atoms": 0.476, "formation_energy_eV_per_atom": -0.626, "structure_is_from": "the Materials Project"}], "energy_above_that_mixture_meV_per_atom": -10}, "measured": ["Measured on RhS2 (Pa-3): volume 14.40 Å³/atom (diffraction).", "Measured on RhS2 (Pa-3): volume 14.52 Å³/atom (diffraction)."], "notes_on_the_results": {"notes": ["With a gap as narrow as this crystal's, r²SCAN can put the wrong valley lowest, as it does in Ge.", "Through its 6 S, Rh1 shares edges with 4 Rh, and corners with 4 Rh (Rh–S–Rh 117 to 123°). Through its 6 S, Rh2 shares edges with 2 Rh, and corners with 8 Rh (Rh–S–Rh 117 to 123°).", "Learned potentials relaxed some other structures of this formula and put them higher, and DFT didn't calculate them. The nearest are in space groups Pa-3 and P-3m1, and are estimated to lie about 85 and 160 meV per atom higher.", "The relaxed crystal is itself among the listed phases, one built by analogy with a form of IrS₂.", "No moments survive from a start with parallel spins.", "The band gap is indirect, from a point near k = (0, 0.13, 0.05) to a point near k = (0, 0.43, 0.43). The least direct gap lies at a point near k = (0.31, 0.2, 0). Here k is in the reciprocal axes of the conventional cell.", "In r²SCAN, a gap as narrow as this crystal's is often half the real one, or less."]}, "run_times": {"relaxation_and_ground_state": ["The learned potential PET-MAD, first guess at the structure, which DFT may not use (24 atoms): 19 s on 4 vCPUs (Intel Xeon).", "r²SCAN single point, 2 runs (24 atoms): 34 s (24 k-points, spin-polarised) and 49 s (96 k-points) on 4 vCPUs (Intel Xeon).", "r²SCAN single point (24 atoms, 128 k-points): 20 s on 16 vCPUs (Intel Xeon).", "r²SCAN relaxation (24 atoms, 48 k-points, 8 steps): 15 s on 16 vCPUs (Intel Xeon).", "r²SCAN single point with band energies, 3 runs (24 atoms, 56 k-points): from 10 s (bands at 17 k-points) to 39 s (bands at 55 k-points) on 16 vCPUs (Intel Xeon), summing to 73 s.", "Together these used 36 vCPU-minutes."]}}